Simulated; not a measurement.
{"subject": "A step of wet etching: the Si–Si bond of SiH(OH)–Si on an edge of a ten-atom cage cut from silicon and capped with H, as on a (100) face, attacked in water by H₃O⁺ (hydrolysis), with 3 further water molecules", "context": "The cluster is a free molecule that stands for one site of silicon, with no lattice to hold it. The etchant is met in acid baths. Clusters and etchants are crossed systematically, so this needn't be a workable etch, and one step's rate isn't a film's etch rate.", "cluster_smiles": "O[SiH:1]1[SiH]2[SiH2][SiH]3[SiH2][SiH]([SiH2]2)[SiH2][SiH:2]1[SiH2]3", "etchant_smiles": "[OH3+:3]", "numbered_atoms": "1 is the centre, 2 leaves it, and 3 or an atom like it attacks. Protons on N, O, S and halogens are free to move, so the names are of the starting forms.", "total_charge": 1, "method": {"search": "A learned potential (OrbMol-v2), with a correction for the solvent that we fitted to DFT, searched at random for the complexes, intermediates and saddles, with protons passing directly or by way of the other molecules. It kept only paths on which the named etchant breaks the named bond, though a water may bind the centre too, and which leave the cluster's other bonds whole. So an attack by another of the molecules, on another bond or on a capping group may be faster. Most of that search ran on a quicker network that we taught to copy the potential, which then refined the lowest. All structures are closed shells, so no path by way of radicals, or of the solid's own electrons and holes, was searched.", "structures_and_vibrations": "B3LYP-D4 in PySCF, in a C-PCM continuum of water with SMD's radii (but at least 2 Å for metals), then converged the lowest candidates, followed each saddle downhill to both its ends by relaxations in short steps, and gave the vibrations, by differences of its forces. Its basis is def2-SVP on H to F, and def2-TZVP on heavier atoms without the main groups' f functions, with diffuse functions on N, chalcogens and halogens. Every structure, vibration and energy here is from DFT or beyond. ", "energies": "Final energies are single points by PySCF, in the def2-TZVPD basis with density fitting, in SMD's continuum of water at 25 °C, with SMD18's radii for Br and I and at least 2 Å for each metal. Elements past Kr have def2's scalar-relativistic core potentials, and there is no other relativity, no spin–orbit coupling and no counterpoise correction. The second continuum is C-PCM, with 1.2 times the van der Waals radii (1.32 Å for H, and at least 2.4 Å for metals) and no surface tensions. The values in a vacuum are on the same structures. There most ions with two or more negative charges don't bind their last electrons, which only the basis holds in. CCSD(T) is a composite estimate of its basis limit in a vacuum, with ωB97M-V's solvation energy added: Hartree–Fock in quadruple zeta, MP2's correlation extrapolated from triple and quadruple zeta (both by PySCF), and Psi4's DLPNO-CCSD(T) less its local MP2 in triple zeta, with its normal cut-offs, but for a tight one on pairs and looser ones on triples. The bases are jun-cc-pV(n+d)Z for H, B to F and Al to Cl, cc-pwCVnZ for the d block, and aug-cc-pwCVnZ less its highest diffuse shell for the heavier p block, with core potentials from Cu on. The d block's outer cores and the heavier p block's d shells are correlated, and other cores are frozen. On 14 small reactions of ours, the local approximation was 0.014 eV (0.6% of their mean size) from canonical CCSD(T) on average, and at most 0.04 eV (3%), and bound every complex a little too weakly.", "charges_and_bond_orders": "Charges, Wiberg's bond orders (both in intrinsic atomic orbitals) and frontier levels are ωB97M-V's in SMD. Atoms are numbered by their lines in that point's own structure, and angles are in degrees.", "free_energies": "A free energy adds to each method's energy the zero-point and thermal terms of a rigid rotor and harmonic oscillator, with Grimme's free-rotor entropy for soft modes, at 1 mol/L. Each state is the lowest arrangement that was found for it, with no symmetry number or entropy of conformers, so values are for one bond. Changes of conformer and of hydrogen bonds, the moves of protons away from an intermediate's centre or within the reactants' and products' complexes, and a metal's uptake of water are all taken to be fast.", "barriers_and_rates": "The barrier is the largest rise in free energy along the path, from the separate reactants, their complex, or any intermediate that is reached before that rise's top. B3LYP-D4, with estimated thermal terms, judges which minima off the path are so reached. But where such a minimum seemed deep enough to raise the barrier, and its way in lay within about 30 kJ/mol of that top, ωB97M-V at 25 °C settles it for all methods. Every method's barrier is along the path that is lowest by ωB97M-V, which needn't be its own lowest. Rates are Eyring's, with no tunnelling or recrossing. The continuum is that of pure water at 25 °C at every temperature, which is a rough stand-in for a hot or concentrated bath, and its own entropy is counted in the energy. Bringing molecules together costs a gas's entropy here, so a barrier from the separate reactants probably grows too fast with temperature, by roughly 15 kJ/mol in 100 K, and these rates give no reliable activation energy."}, "known_errors": "These calculations missed their check against measurements, in every method. On 31 measured rates of molecules in water, ωB97M-V's barriers are 13 kJ/mol (17%) off on average, which is over a hundredfold in rate. It orders 49 of 53 clearly different pairs of molecules' rates rightly, but its differences are about as far off as the measured ones are large. Against 19 etch rates of Si, Ge and their compounds, each taken as one site's barrier, it's 27 kJ/mol (30%) off, and orders only 16 of 21 clear pairs rightly, so it doesn't predict selectivities. Its 22 activation energies are 30 kJ/mol (51%) too low on average. No molecule tested an oxidation, fluoride's attack on Si, or any bond of Si or Ge but Si–O, and nothing tested HfO₂, ZrO₂, a low-k film or any III–V compound but AlN. For Si–Si and Si–H bonds, ωB97M-V's barriers are 4 kJ/mol (5%) off on average against five etch rates of silicon, in baths with no oxidant. H₃O⁺ has to stay beside the bond, and one of its own few waters attacks, so its barrier is probably higher than in a bath. Water's own path also runs in such a bath, so a barrier above water's doesn't mean that this etchant slows the step. In our own tests, three new searches in place of the one, with an earlier and less thorough way of following them up, moved 102 barriers by 4 kJ/mol (6%) on average, 13 of them by over 10, and by at most 26. Converging and vibrating the structures again in a triple-zeta basis on every atom moved 21 smaller cases' barriers by 1.2 kJ/mol (1.4%) on average, and by at most 4. The forces leave out the grid's response. Adding it, on a finer grid, moved 34 structures' free energies by 0.3 kJ/mol on average (0.4% of a typical barrier), and by at most 3.", "separate_reactants": {"about": "The zero of every level is the cluster alone at 1 mol/L, and the etchant together with its waters at 1 mol/L, each in the continuum.", "cluster": {"centre": "Si2", "centre's_charge": 0.74, "centre's_neighbours": [{"atoms": "Si2–Si10", "group": "SiH(Si)(Si), which leaves", "length_ang": 2.351, "bond_order": 0.94, "charge": -0.02}, {"atoms": "Si2–O1", "group": "OH", "length_ang": 1.675, "bond_order": 0.75, "charge": -0.9, "hydrogen_bonds_accepted": 0, "angle_from_the_leaving_atom": 111}, {"atoms": "Si2–Si3", "group": "SiH(Si)(Si)", "length_ang": 2.344, "bond_order": 0.97, "charge": 0.01, "angle_from_the_leaving_atom": 110}, {"atoms": "Si2–H13", "group": "H", "length_ang": 1.492, "bond_order": 0.9, "charge": -0.15, "angle_from_the_leaving_atom": 109}], "highest_filled_eV": -9.195, "lowest_empty_eV": 0.374}, "etchant_with_its_waters": {"molecules": "H₃O⁺ + 3 H₂O", "highest_filled_eV": -12.24, "imaginary_modes_counted_as_real_per_cm": ["30i"]}}, "mechanism": "direct: no adduct of the new group was found to lie on the path", "lowest_path_found": [{"point": "the reactants' complex", "molecules": "Si₁₀H₁₆O + H₃O⁺ + 3 H₂O", "free_energy_at_25_C_kJ_per_mol": {"ωB97M-V": 29.4, "PBE0-D3(BJ)": 20.9, "LC-ωPBE-D3(BJ)": 28.5, "ωB97M-V in C-PCM": 34.5}, "energy_without_thermal_terms_by_ωB97M-V_kJ_per_mol": -37.9, "centre": "Si2", "centre's_charge": 0.72, "centre's_neighbours": [{"atoms": "Si2–Si10", "group": "SiH(Si)(Si), which leaves", "length_ang": 2.352, "bond_order": 0.95, "charge": -0.02}, {"atoms": "Si2–O1", "group": "OH", "length_ang": 1.681, "bond_order": 0.73, "charge": -0.86, "hydrogen_bonds_accepted": 1, "angle_from_the_leaving_atom": 111}, {"atoms": "Si2–Si3", "group": "SiH(Si)(Si)", "length_ang": 2.35, "bond_order": 0.96, "charge": -0.0, "angle_from_the_leaving_atom": 110}, {"atoms": "Si2–H17", "group": "H", "length_ang": 1.486, "bond_order": 0.93, "charge": -0.12, "angle_from_the_leaving_atom": 110}], "imaginary_modes_counted_as_real_per_cm": ["34i"]}, {"point": "saddle 1", "what": "Between the two ends of its descents, Si2–O14 forms, Si2–Si10 breaks and H38 moves from O14 to O13.", "unstable_mode_per_cm": "45i", "that_mode_mostly_changes": ["Si2–Si10"], "free_energy_at_25_C_kJ_per_mol": {"ωB97M-V": 132.4, "PBE0-D3(BJ)": 133.6, "r²SCAN-D4": 133.0, "LC-ωPBE-D3(BJ)": 152.0, "ωB97M-V in C-PCM": 156.5}, "energy_without_thermal_terms_by_ωB97M-V_kJ_per_mol": 59.1, "centre": "Si2", "centre's_charge": 1.19, "centre's_neighbours": [{"atoms": "Si2–Si10", "group": "SiH(Si)(Si), which leaves", "length_ang": 3.493, "bond_order": 0.12, "charge": -0.41}, {"atoms": "Si2–O1", "group": "OH", "length_ang": 1.69, "bond_order": 0.66, "charge": -0.84, "hydrogen_bonds_accepted": 1, "angle_from_the_leaving_atom": 70}, {"atoms": "Si2–Si3", "group": "SiH(Si)(Si)", "length_ang": 2.341, "bond_order": 0.94, "charge": -0.04, "angle_from_the_leaving_atom": 84}, {"atoms": "Si2–O14", "group": "OH", "length_ang": 1.692, "bond_order": 0.69, "charge": -0.83, "hydrogen_bonds_accepted": 1, "angle_from_the_leaving_atom": 170}, {"atoms": "Si2–H17", "group": "H", "length_ang": 1.477, "bond_order": 0.89, "charge": -0.16, "angle_from_the_leaving_atom": 73}], "other_changing_bonds": [{"atoms": "O13–H38", "length_ang": 1.042, "bond_order": 0.61}, {"atoms": "O14–H38", "length_ang": 1.477, "bond_order": 0.2}]}, {"point": "intermediate 1", "what": "an intermediate with the bond broken and a new group on the centre", "molecules": "Si₁₀H₁₇O₂⁻ + 2 H₃O⁺ + H₂O", "free_energy_at_25_C_kJ_per_mol": {"ωB97M-V": 128.1, "PBE0-D3(BJ)": 124.6, "r²SCAN-D4": 119.8, "LC-ωPBE-D3(BJ)": 147.3, "ωB97M-V in C-PCM": 150.6}, "energy_without_thermal_terms_by_ωB97M-V_kJ_per_mol": 55.1, "centre": "Si2", "centre's_charge": 1.24, "centre's_neighbours": [{"atoms": "Si2–Si10", "group": "SiH(Si)(Si), which leaves", "length_ang": 4.056, "bond_order": 0, "charge": -0.38}, {"atoms": "Si2–O1", "group": "OH", "length_ang": 1.686, "bond_order": 0.66, "charge": -0.85, "hydrogen_bonds_accepted": 1, "angle_from_the_leaving_atom": 90}, {"atoms": "Si2–Si3", "group": "SiH(Si)(Si)", "length_ang": 2.351, "bond_order": 0.93, "charge": -0.05, "angle_from_the_leaving_atom": 78}, {"atoms": "Si2–O15", "group": "OH", "length_ang": 1.658, "bond_order": 0.75, "charge": -0.85, "hydrogen_bonds_accepted": 1, "angle_from_the_leaving_atom": 47}, {"atoms": "Si2–H17", "group": "H", "length_ang": 1.482, "bond_order": 0.89, "charge": -0.16, "angle_from_the_leaving_atom": 152}]}, {"point": "saddle 2", "what": "Between the two ends of its descents, H39 moves from O15 to Si10 and H40 moves from O14 to O15.", "unstable_mode_per_cm": "662i", "that_mode_mostly_changes": ["O15–H39", "Si10–H39", "O15–H40", "O14–H40"], "free_energy_at_25_C_kJ_per_mol": {"ωB97M-V": 123.3, "PBE0-D3(BJ)": 115.5, "r²SCAN-D4": 106.0, "LC-ωPBE-D3(BJ)": 137.7, "ωB97M-V in C-PCM": 140.3}, "energy_without_thermal_terms_by_ωB97M-V_kJ_per_mol": 64.3, "note": "By ωB97M-V, with the thermal terms, it lies under a neighbouring minimum, and so is no barrier from that side.", "centre": "Si2", "centre's_charge": 1.24, "centre's_neighbours": [{"atoms": "Si2–Si10", "group": "SiH(Si)(Si), which leaves", "length_ang": 4.093, "bond_order": 0, "charge": -0.28}, {"atoms": "Si2–O1", "group": "OH", "length_ang": 1.688, "bond_order": 0.66, "charge": -0.85, "hydrogen_bonds_accepted": 1, "angle_from_the_leaving_atom": 93}, {"atoms": "Si2–Si3", "group": "SiH(Si)(Si)", "length_ang": 2.351, "bond_order": 0.93, "charge": -0.05, "angle_from_the_leaving_atom": 80}, {"atoms": "Si2–O15", "group": "OH", "length_ang": 1.649, "bond_order": 0.77, "charge": -0.86, "hydrogen_bonds_accepted": 1, "angle_from_the_leaving_atom": 42}, {"atoms": "Si2–H17", "group": "H", "length_ang": 1.483, "bond_order": 0.89, "charge": -0.17, "angle_from_the_leaving_atom": 148}], "other_changing_bonds": [{"atoms": "Si10–H39", "length_ang": 1.926, "bond_order": 0.41}, {"atoms": "O14–H40", "length_ang": 1.117, "bond_order": 0.51}, {"atoms": "O15–H39", "length_ang": 1.15, "bond_order": 0.48}, {"atoms": "O15–H40", "length_ang": 1.317, "bond_order": 0.32}]}, {"point": "the products' complex", "molecules": "Si₁₀H₁₈O₂ + H₃O⁺ + 2 H₂O", "energy_without_thermal_terms_by_ωB97M-V_kJ_per_mol": -93.3, "centre": "Si2", "centre's_charge": 1.24, "centre's_neighbours": [{"atoms": "Si2–Si10", "group": "SiH₂(Si)(Si), which leaves", "length_ang": 4.232, "bond_order": 0, "charge": 0.22}, {"atoms": "Si2–O1", "group": "OH", "length_ang": 1.677, "bond_order": 0.72, "charge": -0.87, "hydrogen_bonds_accepted": 1}, {"atoms": "Si2–Si3", "group": "SiH(Si)(Si)", "length_ang": 2.353, "bond_order": 0.92, "charge": -0.06}, {"atoms": "Si2–O15", "group": "OH", "length_ang": 1.644, "bond_order": 0.79, "charge": -0.92, "hydrogen_bonds_accepted": 0}, {"atoms": "Si2–H17", "group": "H", "length_ang": 1.48, "bond_order": 0.89, "charge": -0.18}]}], "barrier": {"range_over_the_methods_kJ_per_mol": 24.1, "that_range_as_percent_of_ωB97M-V's_barrier": 18, "by_ωB97M-V_it_runs": "from the separate reactants to saddle 1", "its_parts_by_ωB97M-V_kJ_per_mol": {"energy_in_a_vacuum": 203.8, "the_continuum": -144.7, "zero_point_energy": 11.9, "thermal_enthalpy": -7.0, "minus_T_times_entropy": 68.4}, "the_same_rise_by_the_structures'_B3LYP-D4_kJ_per_mol": 151.1}, "rates": [{"celsius": 25, "barrier_by_ωB97M-V_kJ_per_mol": 132.4, "log10_of_the_rate_per_second_with_1_mol_per_L_of_etchant": {"ωB97M-V": -10.4, "PBE0-D3(BJ)": -10.6, "r²SCAN-D4": -10.5, "LC-ωPBE-D3(BJ)": -13.8, "ωB97M-V in C-PCM": -14.6}, "log10_of_the_dilute_rate_constant_from_the_separate_reactants_by_ωB97M-V_L_per_mol_s": -10.4}, {"celsius": 80, "barrier_by_ωB97M-V_kJ_per_mol": 144.9, "log10_of_the_rate_per_second_with_1_mol_per_L_of_etchant": {"ωB97M-V": -8.6, "PBE0-D3(BJ)": -8.7, "r²SCAN-D4": -8.7, "LC-ωPBE-D3(BJ)": -11.5, "ωB97M-V in C-PCM": -12.1}}, {"celsius": 160, "barrier_by_ωB97M-V_kJ_per_mol": 163.1, "log10_of_the_rate_per_second_with_1_mol_per_L_of_etchant": {"ωB97M-V": -6.7, "PBE0-D3(BJ)": -6.9, "r²SCAN-D4": -6.8, "LC-ωPBE-D3(BJ)": -9.1, "ωB97M-V in C-PCM": -9.6}}], "another_path": {"mechanism": "direct: no adduct of the new group was found to lie on the path", "points": ["the reactants' complex", {"point": "saddle 3", "what": "Between the two ends of its descents, Si2–O13 forms, Si2–Si10 breaks, H16 moves from O1 to Si10, H33 moves from O12 to O1, H34 moves from O13 to O12 and H35 moves from O13 to O14.", "unstable_mode_per_cm": "86i", "that_mode_mostly_changes": ["Si2–Si10", "Si10–H16"], "free_energy_at_25_C_kJ_per_mol": {"ωB97M-V": 143.1, "PBE0-D3(BJ)": 141.3, "r²SCAN-D4": 142.0, "LC-ωPBE-D3(BJ)": 158.7, "ωB97M-V in C-PCM": 158.1}, "energy_without_thermal_terms_by_ωB97M-V_kJ_per_mol": 73.4, "centre": "Si2", "centre's_charge": 1.13, "centre's_neighbours": [{"atoms": "Si2–Si10", "group": "SiH(Si)(Si), which leaves", "length_ang": 3.27, "bond_order": 0.21, "charge": -0.4}, {"atoms": "Si2–O1", "group": "OH₂", "length_ang": 1.768, "bond_order": 0.54, "charge": -0.7, "hydrogen_bonds_accepted": 0, "angle_from_the_leaving_atom": 73}, {"atoms": "Si2–Si3", "group": "SiH(Si)(Si)", "length_ang": 2.332, "bond_order": 0.96, "charge": -0.01, "angle_from_the_leaving_atom": 85}, {"atoms": "Si2–O13", "group": "OH", "length_ang": 1.687, "bond_order": 0.7, "charge": -0.84, "hydrogen_bonds_accepted": 1, "angle_from_the_leaving_atom": 170}, {"atoms": "Si2–H17", "group": "H", "length_ang": 1.471, "bond_order": 0.91, "charge": -0.14, "angle_from_the_leaving_atom": 73}], "other_changing_bonds": [{"atoms": "O1–H33", "length_ang": 1.064, "bond_order": 0.58}, {"atoms": "Si10–H16", "length_ang": 2.45, "bond_order": 0.07}, {"atoms": "O12–H33", "length_ang": 1.433, "bond_order": 0.24}, {"atoms": "O13–H35", "length_ang": 1.551, "bond_order": 0.17}, {"atoms": "O14–H35", "length_ang": 1.022, "bond_order": 0.66}]}, "the products' complex"], "barrier_at_25_C_kJ_per_mol": {"ωB97M-V": 143.1, "PBE0-D3(BJ)": 141.3, "r²SCAN-D4": 142.0, "LC-ωPBE-D3(BJ)": 158.7, "ωB97M-V in C-PCM": 158.1}}, "net_reaction": {"about": "That bond's reaction with the neutral reagent, between separate molecules in the continuum with no explicit water, each at 1 mol/L but for water, which is pure. Against eight measured equilibria, ωB97M-V's net reactions are 28 kJ/mol (109%) too favourable for the four in which HF replaces a borate's OH, and 6 (47%) off on average for the rest.", "smiles": "O + O[SiH]1[SiH]2[SiH2][SiH]3[SiH2][SiH]([SiH2]2)[SiH2][SiH]1[SiH2]3 >> O[SiH](O)[SiH]1[SiH2][SiH]2[SiH2][SiH2][SiH2][SiH]([SiH2]2)[SiH2]1", "free_energy_at_25_C_kJ_per_mol": {"ωB97M-V": -61.0, "PBE0-D3(BJ)": -39.6, "r²SCAN-D4": -53.5, "LC-ωPBE-D3(BJ)": -46.1, "CCSD(T)": -51.1, "ωB97M-V in C-PCM": -61.1}, "energy_without_thermal_terms_by_ωB97M-V_kJ_per_mol": -86.3}, "other_saddles_or_held_points": {"about": "These are the structures' own B3LYP-D4 energies, with no thermal terms, above the reactants' complex. None is on the paths above.", "list": [{"between": ["the reactants' complex", "a side reaction's product"], "is_a_saddle": true, "energy_kJ_per_mol": 106.1, "changing_bonds_ang": ["O–Si 1.85", "O–H 1.02", "Si–O 1.84", "O–H 1.56", "O–H 1.16", "O–H 1.25"]}, {"between": ["the products' complex", "an intermediate with the bond broken and a new group on the centre"], "is_a_saddle": true, "energy_kJ_per_mol": 127.5, "changing_bonds_ang": ["Si–H 1.92", "O–H 1.06", "O–H 1.16", "O–H 1.44"]}, {"between": ["the products' complex", "a side reaction's product"], "is_a_saddle": true, "energy_kJ_per_mol": 130.9, "changing_bonds_ang": ["O–H 1.55", "Si–Si 3.29", "Si–H 2.44", "O–H 1.02", "O–H 1.44", "O–H 1.06"]}]}, "starts_in_the_search": 9908, "series": ["A bond on an edge of a ten-atom cage cut from silicon and capped with H, as on a (100) face, in which what changes is the centre's groups", "SiH(OH)–Si on an edge of a ten-atom cage cut from silicon and capped with H, as on a (100) face with each etchant"], "structures_ang": {"the separate cluster": ["O -1.976 -3.058 0.695", "Si -0.884 -2.355 -0.363", "Si 1.015 -1.841 0.912", "Si 2.613 -0.806 -0.463", "Si 1.733 1.164 -1.385", "Si 1.101 2.618 0.346", "Si -0.516 1.591 1.704", "Si 0.389 -0.368 2.629", "Si -2.395 1.059 0.401", "Si -1.772 -0.402 -1.326", "Si -0.151 0.630 -2.676", "H -2.850 -3.300 0.350", "H -0.534 -3.320 -1.445", "H 1.585 -3.091 1.494", "H 3.022 -1.736 -1.552", "H 3.824 -0.490 0.345", "H 2.763 1.818 -2.243", "H 0.550 3.876 -0.231", "H 2.293 2.974 1.164", "H -0.912 2.523 2.800", "H 1.577 -0.027 3.460", "H -0.615 -1.022 3.514", "H -2.979 2.306 -0.166", "H -3.434 0.418 1.254", "H -2.968 -0.747 -2.151", "H -0.719 1.867 -3.280", "H 0.240 -0.282 -3.787"], "the reactants' complex": ["O -0.486 1.659 1.631", "Si 0.641 1.427 0.405", "Si -0.207 2.115 -1.676", "Si -2.049 0.785 -2.269", "Si -1.410 -1.474 -2.339", "Si 0.251 -1.729 -3.980", "Si 2.112 -0.403 -3.440", "Si 1.466 1.849 -3.305", "Si 2.959 -1.082 -1.360", "Si 1.308 -0.825 0.292", "Si -0.554 -2.144 -0.257", "O -2.927 0.516 1.685", "O -2.255 -0.337 4.228", "O 1.986 -0.278 4.514", "O -0.156 1.105 4.143", "H -0.193 1.387 3.167", "H 1.792 2.279 0.802", "H -0.616 3.548 -1.600", "H -3.158 0.975 -1.295", "H -2.545 1.199 -3.612", "H -2.592 -2.316 -2.688", "H -0.290 -1.326 -5.308", "H 0.663 -3.158 -4.068", "H 3.166 -0.559 -4.485", "H 2.646 2.692 -2.963", "H 0.944 2.306 -4.622", "H 4.155 -0.268 -1.007", "H 3.379 -2.510 -1.424", "H 1.854 -1.253 1.615", "H -0.167 -3.581 -0.312", "H -1.603 -1.994 0.790", "H -1.389 1.250 1.544", "H -3.118 -0.162 1.017", "H -3.660 1.149 1.621", "H -2.600 -0.138 3.324", "H -2.082 -1.292 4.235", "H 2.257 -0.719 3.692", "H 2.746 0.271 4.768", "H -0.969 0.476 4.256", "H 0.701 0.561 4.281"], "saddle 1": ["O -2.577 -0.068 0.591", "Si -1.758 1.248 -0.082", "Si 0.565 1.198 0.203", "Si 1.603 1.977 -1.755", "Si 1.944 0.263 -3.313", "Si 3.359 -1.282 -2.253", "Si 2.137 -2.394 -0.589", "Si 1.378 -0.855 1.016", "Si 0.249 -3.380 -1.574", "Si -1.230 -1.609 -2.021", "Si -0.114 -0.711 -3.891", "O -2.299 -0.793 2.994", "O -1.362 3.144 3.171", "O -2.272 2.521 0.907", "O -0.689 0.863 4.189", "H -2.376 -0.848 0.010", "H -2.285 1.541 -1.430", "H 0.833 2.214 1.269", "H 0.762 3.069 -2.324", "H 2.907 2.588 -1.367", "H 2.647 0.849 -4.495", "H 4.552 -0.587 -1.687", "H 3.864 -2.283 -3.237", "H 3.031 -3.364 0.117", "H 2.497 -0.511 1.945", "H 0.315 -1.482 1.852", "H 0.726 -4.256 -2.694", "H -0.308 -4.328 -0.557", "H -2.309 -2.357 -2.789", "H -0.905 0.393 -4.524", "H 0.179 -1.654 -5.020", "H -1.889 -1.679 2.983", "H -2.413 -0.487 2.000", "H -1.648 -0.164 3.462", "H -1.053 2.273 3.604", "H -0.581 3.719 3.061", "H -3.185 2.843 0.816", "H -1.732 2.913 2.225", "H 0.248 0.647 4.033", "H -0.807 0.832 5.155"], "intermediate 1": ["O 2.552 -0.567 -1.636", "Si 2.354 -1.356 -0.159", "Si 2.184 0.170 1.622", "Si 0.650 -0.517 3.279", "Si -1.422 0.599 3.364", "Si -1.135 2.879 2.899", "Si -0.290 3.094 0.721", "Si 1.934 2.363 0.809", "Si -1.519 1.803 -0.807", "Si -1.604 -0.469 -0.209", "Si -2.872 -0.315 1.757", "O -1.031 -1.794 -3.478", "O 0.756 0.083 -3.331", "O 0.432 -3.638 -2.393", "O 0.988 -2.269 -0.376", "H 3.327 0.003 -1.771", "H 3.479 -2.307 0.000", "H 3.538 0.113 2.256", "H 1.344 -0.322 4.586", "H 0.428 -1.983 3.130", "H -1.933 0.442 4.760", "H -0.208 3.523 3.873", "H -2.450 3.572 3.017", "H -0.274 4.536 0.329", "H 2.705 3.263 1.714", "H 2.576 2.441 -0.534", "H -0.799 1.990 -2.117", "H -2.823 2.506 -1.025", "H -2.647 -0.915 -1.229", "H -3.279 -1.665 2.255", "H -4.126 0.503 1.755", "H -1.436 -1.929 -4.353", "H 0.060 -0.658 -3.421", "H -1.761 -1.567 -2.867", "H 1.465 -0.192 -2.635", "H 0.286 0.871 -2.981", "H -0.067 -4.439 -2.145", "H -0.198 -3.009 -2.886", "H 0.107 -1.718 -0.255", "H 0.709 -3.125 -1.515"], "saddle 2": ["O 2.542 -0.618 -1.623", "Si 2.255 -1.393 -0.150", "Si 2.198 0.161 1.612", "Si 0.743 -0.475 3.355", "Si -1.351 0.596 3.434", "Si -1.117 2.873 2.926", "Si -0.308 3.071 0.733", "Si 1.920 2.345 0.784", "Si -1.585 1.801 -0.773", "Si -1.733 -0.472 -0.190", "Si -2.830 -0.359 1.882", "O -0.785 -1.829 -3.844", "O 0.779 0.152 -3.291", "O 0.305 -3.634 -2.258", "O 0.821 -2.172 -0.384", "H 3.355 -0.099 -1.741", "H 3.314 -2.415 0.032", "H 3.582 0.099 2.174", "H 1.465 -0.189 4.629", "H 0.553 -1.952 3.290", "H -1.847 0.453 4.837", "H -0.187 3.551 3.874", "H -2.444 3.542 3.052", "H -0.298 4.510 0.332", "H 2.698 3.260 1.668", "H 2.535 2.417 -0.571", "H -0.886 1.966 -2.096", "H -2.882 2.520 -0.966", "H -2.830 -0.925 -1.131", "H -3.172 -1.726 2.383", "H -4.105 0.421 1.943", "H -0.812 -2.037 -4.794", "H 0.152 -0.626 -3.516", "H -1.705 -1.636 -3.589", "H 1.480 -0.158 -2.600", "H 0.235 0.859 -2.882", "H -0.331 -4.321 -1.991", "H -0.159 -3.028 -2.914", "H -0.127 -1.533 -0.264", "H 0.560 -3.000 -1.374"], "the products' complex": ["O -2.670 -1.958 -1.396", "Si -1.991 -0.981 -0.215", "Si 0.119 -0.471 -1.123", "Si -0.130 1.413 -2.507", "Si 0.186 3.439 -1.369", "Si 2.391 3.408 -0.563", "Si 2.572 1.802 1.138", "Si 1.900 -0.337 0.415", "Si 1.233 2.512 2.928", "Si -0.987 2.344 2.202", "Si -1.362 3.764 0.370", "O 0.615 -4.407 -0.773", "O -1.413 -4.224 -2.165", "O -0.009 -3.657 1.624", "O -1.955 -1.745 1.241", "H -3.629 -2.110 -1.373", "H -2.888 0.181 -0.028", "H 0.448 -1.622 -2.015", "H -1.482 1.367 -3.132", "H 0.876 1.345 -3.604", "H 0.027 4.555 -2.347", "H 3.315 3.088 -1.687", "H 2.774 4.740 -0.019", "H 3.993 1.695 1.580", "H 3.074 -0.968 -0.254", "H 1.580 -1.170 1.609", "H 1.457 1.651 4.122", "H 1.563 3.916 3.294", "H -1.968 2.630 3.285", "H -1.241 5.170 0.846", "H -2.745 3.577 -0.151", "H 0.395 -4.104 0.177", "H 1.305 -3.811 -1.118", "H -0.267 -4.304 -1.397", "H -1.187 -4.163 -3.107", "H -1.897 -3.386 -1.942", "H -0.299 -4.410 2.167", "H 0.744 -3.268 2.101", "H -1.269 -2.434 1.406", "H -1.177 0.933 1.779"], "saddle 3": ["O -2.628 0.291 0.131", "Si -1.523 -0.251 1.400", "Si 0.699 0.378 1.074", "Si 1.102 1.188 -1.097", "Si 1.862 -0.406 -2.647", "Si 3.483 -1.784 -1.659", "Si 2.523 -2.931 0.150", "Si 2.135 -1.330 1.811", "Si 0.448 -3.873 -0.410", "Si -1.035 -2.213 -1.170", "Si -0.003 -1.708 -3.219", "O -2.696 2.685 -0.573", "O -2.056 0.777 2.626", "O -1.233 3.140 3.215", "O -0.961 4.195 0.996", "H -2.437 -0.269 -0.667", "H -1.949 -1.602 1.797", "H 0.897 1.527 2.012", "H -0.153 1.818 -1.595", "H 2.104 2.283 -0.945", "H 2.470 0.332 -3.795", "H 3.980 -2.755 -2.676", "H 4.660 -0.993 -1.196", "H 3.493 -3.937 0.679", "H 3.406 -0.670 2.226", "H 1.537 -1.945 3.031", "H -0.051 -4.524 0.842", "H 0.705 -5.001 -1.359", "H -2.167 -3.119 -1.621", "H 0.453 -2.831 -4.099", "H -0.874 -0.853 -4.085", "H -2.412 2.734 -1.503", "H -2.681 1.314 -0.157", "H -3.594 3.060 -0.551", "H -1.543 2.186 3.023", "H -2.920 0.611 3.039", "H -0.375 3.081 3.673", "H -1.074 3.613 2.259", "H -1.536 3.679 0.382", "H -0.056 4.101 0.656"]}, "run_times": ["search by a learned potential (OrbMol-v2) plus a model of solvation (40 atoms): 978 s on 32 vCPUs (AMD EPYC).", "convergence of saddles, with the descents to their ends, by B3LYP-D4 in C-PCM water, in PySCF, 9 runs (40 atoms): 1,117 to 7,125 s each on 32 vCPUs (AMD EPYC, Intel Xeon).", "relaxation of the lowest candidates by B3LYP-D4 in C-PCM water, in PySCF, 4 runs (40 atoms): 273 to 1,563 s each on 32 vCPUs (AMD EPYC).", "vibrations by B3LYP-D4 in C-PCM water, in PySCF, 14 runs (27 to 40 atoms): 805 to 2,366 s each on 32 vCPUs (AMD EPYC, Intel Xeon).", "def2-TZVPD single points in PySCF, in four functionals in SMD water, and in ωB97M-V also in C-PCM and a vacuum, 10 runs (40 atoms): 889 to 1,481 s each on 16 vCPUs (AMD EPYC).", "search by a learned potential (OrbMol-v2) plus a model of solvation, 3 runs (13 to 30 atoms): 56 to 339 s each on 16 vCPUs (AMD EPYC, Intel Xeon).", "relaxation of the lowest candidates by B3LYP-D4 in C-PCM water, in PySCF, 2 runs (27 to 30 atoms): 231 to 725 s each on 16 vCPUs (AMD EPYC).", "relaxation of the lowest candidates by B3LYP-D4 in C-PCM water, in PySCF, 2 runs (3 to 13 atoms): 17 to 107 s each on 4 vCPUs (AMD EPYC).", "vibrations by B3LYP-D4 in C-PCM water, in PySCF, 2 runs (3 to 13 atoms): 7 to 149 s each on 4 vCPUs (AMD EPYC, Intel Xeon).", "search by a learned potential (OrbMol-v2) plus a model of solvation (3 atoms): 10 s on 4 vCPUs (AMD EPYC).", "def2-TZVPD single points in PySCF, in four functionals in SMD water, and in ωB97M-V also in C-PCM and a vacuum, 2 runs (27 to 30 atoms): 688 to 955 s each on 8 vCPUs (AMD EPYC, Intel Xeon).", "def2-TZVPD single points in PySCF, in four functionals in SMD water, and in ωB97M-V also in C-PCM and a vacuum, 2 runs (3 to 13 atoms): 18 to 98 s each on 4 vCPUs (AMD EPYC)."]}